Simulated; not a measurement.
{"formula": "C12H9Br2NO2S", "space_group": "P-1", "property": "relaxed structure and formation energy", "method": {"name": "r²SCAN+rVV10", "program": "dft", "known_error": "On molecular and organic crystals with hydrogen in our tests, none with a Hubbard U, it put 14 formation energies 0.1 eV per atom below their measured enthalpies, and made volumes 5% too small, on average. Its competing phases and elements may have used any of our builds. Put on one zero, their energies agreed within 0.13 meV per atom in nine of ten, but about one magnetic run in fifty ended in another state."}, "notes": ["The hull is built from a list of measured and predicted phases of these elements, in the same method. Most of those were relaxed by a learned potential and then loosely by DFT, which in a few left the potential's cell as it was.", "The formation energy leaves out zero-point energy, which matters with so much hydrogen, and in our tests those of compounds rich in N–H bonds lay 0.06 to 0.19 eV per atom below their measured enthalpies.", "The cohesive energy is relative to free atoms, and not to free molecules.", "An organic compound can lie far above the hull and still keep, since its bonds change only over high barriers.", "The groups are judged by their atoms' distances, and leave out bonds to metals.", "A label such as C1 counts that element's sites, in the structure's order.", "The formation energy is relative to graphite, H₂ molecules, O₂ molecules, N₂ molecules, orthorhombic S₈ and solid Br₂.", "Our list of phases has no other structure of this formula, so none was compared.", "In a crystal of molecules, the gap in r²SCAN+rVV10 was typically 35 to 45% narrower than by G₀W₀ in our tests."], "values": {"formation_energy_eV_per_atom": -0.103, "energy_above_hull_meV_per_atom": 306, "cohesive_energy_eV_per_atom": 4.92, "band_gap_eV": 3.45, "gap_is_direct": true, "least_direct_gap_eV": 3.45, "density_g_per_cm3": 2.08, "volume_Å3_per_atom": 11.58, "magnetic_order": "none", "covalent_groups_of_non_metals_per_formula_unit": {"C12H9Br2NO2S": 1}, "dimensions_of_bonding": 0, "is_polar": false, "nearest_neighbours_Å": {"H–N": 1.02, "C–H": 1.08, "C–C": 1.38, "O–S": 1.44, "C–Br": 1.9}, "neighbours": {"C1, C2, C3, C4, C6, C7, C9 and C10": "1 H at 1.08 Å and 2 C at 1.38 to 1.40 Å (C–C–C 118 to 121°)", "C5": "2 C at 1.39 Å (122° apart) and 1 S at 1.76 Å", "C8 and C11": "2 C at 1.38 to 1.40 Å (121 to 123° apart) and 1 Br at 1.90 Å", "C12": "2 C at 1.40 Å and 1 N at 1.41 Å", "H1, H2, H3, H4, H5, H6, H7 and H8": "1 C at 1.08 Å", "H9": "1 N at 1.02 Å, facing 1 O at 2.10 Å (N–H···O 150°)", "O1 and O2": "1 S at 1.44 Å", "N": "1 H at 1.02 Å, 1 C at 1.41 Å and 1 S at 1.66 Å (C–N–S 123°)", "S": "2 O at 1.44 Å (119° apart), 1 N at 1.66 Å and 1 C at 1.76 Å", "Br1 and Br2": "1 C at 1.90 Å"}, "lowest_mixture_of_other_formulas": [{"formula": "C", "share_of_atoms": 0.444}, {"formula": "NH4Br", "space_group": "P-43m", "share_of_atoms": 0.222, "formation_energy_eV_per_atom": -0.6, "structure_is_from": "the Materials Project"}, {"formula": "(H3O)Br·2H2O", "space_group": "Cc", "share_of_atoms": 0.204, "formation_energy_eV_per_atom": -0.978, "structure_is_from": "the Materials Project"}, {"formula": "(H3O)Br", "space_group": "R3m", "share_of_atoms": 0.093, "formation_energy_eV_per_atom": -0.827, "structure_is_from": "the Materials Project"}, {"formula": "S", "share_of_atoms": 0.037}], "energy_above_that_mixture_meV_per_atom": 306}, "structure": {"cell": {"a": 7.776, "b": 8.35, "c": 10.303, "alpha": 78.63, "beta": 84.92, "gamma": 72.6}, "sites": [["C", "2i", 0.0389, 0.3763, 0.1688], ["C", "2i", 0.0826, 0.7714, 0.0122], ["C", "2i", 0.0998, 0.1798, 0.0132], ["C", "2i", 0.1432, 0.5766, 0.8576], ["C", "2i", 0.1584, 0.2556, 0.1028], ["C", "2i", 0.2034, 0.6494, 0.9483], ["C", "2i", 0.189, 0.9211, 0.6061], ["C", "2i", 0.2135, 0.0785, 0.5522], ["C", "2i", 0.249, 0.7923, 0.5314], ["C", "2i", 0.2966, 0.1105, 0.4297], ["C", "2i", 0.3283, 0.8225, 0.4064], ["C", "2i", 0.3542, 0.9819, 0.353], ["H", "2i", 0.0899, 0.4349, 0.2359], ["H", "2i", 0.1306, 0.8252, 0.0842], ["H", "2i", 0.1253, 0.898, 0.7028], ["H", "2i", 0.1963, 0.0878, 0.962], ["H", "2i", 0.2385, 0.4805, 0.8094], ["H", "2i", 0.232, 0.6674, 0.5697], ["H", "2i", 0.3203, 0.2328, 0.3941], ["H", "2i", 0.3448, 0.6102, 0.9704], ["H", "2i", 0.5313, 0.0864, 0.825], ["O", "2i", 0.4228, 0.3206, 0.1985], ["O", "2i", 0.4896, 0.1699, 0.0075], ["N", "2i", 0.439, 0.0103, 0.2279], ["S", "2i", 0.3905, 0.1995, 0.1294], ["Br", "2i", 0.1304, 0.2596, 0.6493], ["Br", "2i", 0.3985, 0.6414, 0.3093]], "relaxed_in": "r²SCAN+rVV10", "before_relaxation": {"source": "a measured one from the Crystallography Open Database", "space_group": "P-1", "cell": {"a": 8.069, "b": 8.514, "c": 10.573, "alpha": 78.51, "beta": 83.59, "gamma": 71.11}, "sites": [["C", "2i", 0.0322, 0.3769, 0.1708], ["C", "2i", 0.0779, 0.7707, 0.0009], ["C", "2i", 0.1, 0.183, 0.0178], ["C", "2i", 0.1436, 0.5817, 0.8505], ["C", "2i", 0.1518, 0.2594, 0.1048], ["C", "2i", 0.1977, 0.6545, 0.9368], ["C", "2i", 0.1986, 0.9248, 0.595], ["C", "2i", 0.2215, 0.0795, 0.5456], ["C", "2i", 0.2523, 0.8017, 0.5201], ["C", "2i", 0.299, 0.1115, 0.4259], ["C", "2i", 0.3247, 0.834, 0.3976], ["C", "2i", 0.3499, 0.9904, 0.348], ["H", "2i", 0.0718, 0.4265, 0.2295], ["H", "2i", 0.118, 0.8206, 0.0592], ["H", "2i", 0.1461, 0.9049, 0.6792], ["H", "2i", 0.1837, 0.1029, 0.9732], ["H", "2i", 0.228, 0.502, 0.8059], ["H", "2i", 0.2403, 0.6932, 0.5517], ["H", "2i", 0.3183, 0.2174, 0.3965], ["H", "2i", 0.3187, 0.6243, 0.9522], ["H", "2i", 0.4915, 0.0668, 0.8081], ["O", "2i", 0.4041, 0.3251, 0.193], ["O", "2i", 0.4748, 0.1748, 0.0083], ["N", "2i", 0.4285, 0.0194, 0.2213], ["S", "2i", 0.3777, 0.2052, 0.1275], ["Br", "2i", 0.1462, 0.2526, 0.647], ["Br", "2i", 0.388, 0.6597, 0.2971]]}}, "measured": ["Measured at 293 K: a = 8.069 Å, b = 8.514 Å, c = 10.573 Å, α = 78.51°, β = 83.59° and γ = 71.11° (Perlovich et al., Crystal Growth & Design, 2013; COD 4508171). The relaxed volume is 7.0% smaller. In the measured cell, the relaxed fractional coordinates put every atom but H within 0.19 Å of its measured place, and every H within 0.48 Å. A measured place of H is often rough, above all where it was found with X-rays, which hardly see H and put it too near the atom that it is bonded to."], "notes_on_the_results": {"notes": ["DFT reaches this structure both by itself and after a learned potential has taken the relaxation's first steps. No distortion of lower symmetry was looked for, except any that an order of spins or orbitals brings, so the crystal may be unstable against one.", "Its volume ends 7% smaller than in the measured structure from which it began. The calculation leaves out thermal and zero-point expansion.", "The strongest bonds, judged by their lengths, form separate C₁₂H₉O₂NSBr₂ groups, and the shortest contact between those is H–O at 2.10 Å. Between atoms other than H it is O–O at 2.83 Å.", "No moments survive from a start with parallel spins.", "The band gap is direct, at Γ."]}, "run_times": {"relaxation_and_ground_state": ["The learned potential PET-MAD, first guess at the structure, which DFT may not use (54 atoms): 31 s on 4 vCPUs (AMD EPYC).", "r²SCAN+rVV10 single point, 2 runs (54 atoms, 18 k-points, spin-polarised): 19 to 20 s each on 16 vCPUs (AMD EPYC).", "r²SCAN+rVV10 relaxation, 4 runs (54 atoms): from 11 s (18 k-points, 2 steps) to 43 s (18 k-points, 14 steps) on 16 vCPUs (AMD EPYC), summing to 1.8 min.", "r²SCAN+rVV10 single point with band energies, 2 runs (54 atoms, 18 k-points): 8 s (bands at 7 k-points) and 25 s (bands at 94 k-points) on 16 vCPUs (AMD EPYC).", "Together these used 50 vCPU-minutes."]}}